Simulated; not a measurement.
{"fragment": "N(CH3)3", "formula": "C3H9N", "face": "Cu(111)", "about": "Part of a network of reactions for the thermal atomic layer deposition of Cu on itself. The slab was cut from the crystal at rev-vdW-DF2's lattice (a = 3.608 Å), and is 6.2 Å thick, with its lowest 50% of atoms held. In rev-vdW-DF2's tests of this slab with Cl, CO and an adatom, a finer k-mesh than the energies' moved an energy of adsorption by up to 0.02 eV (1.4%), a wider cell (where the site was the same) by 0.03 eV (2.2%), and more held layers by 0.04 eV (3.0%), where the percentages are of those energies' mean size.", "method": "Plane-wave PAW DFT. rev-vdW-DF2 made the structures and vibrations, from starts that learned potentials proposed, and r²SCAN+rVV10, optB88-vdW and RPBE are single points on those structures. optB88-vdW is close kin to rev-vdW-DF2, so their agreement shows little, and RPBE has no dispersion, so it binds large fragments too weakly. A star marks what is adsorbed. Each fragment is alone in its cell on a clean face, where a film that grows is crowded and rough. Energies are electronic, with no zero-point energy unless they say so. The slab is Cu64, with its lowest 32 atoms held, in a cell of 0.90 nm² by 22.5 Å, with a dipole correction. Its k-mesh is 2×2 shifted for structures and 4×4 shifted for energies, which are extrapolated from a Gaussian smearing of 0.2 eV. Each energy had a search for lower electronic states. rev-vdW-DF2's also tested for a magnet, and the other methods have spin only where it found one. Free molecules and solids were relaxed in rev-vdW-DF2 too, in cells and meshes of their own, and each method has one cutoff for them and the slab. Atoms count as bonded within 1.22 times the sum of their covalent radii plus 0.1 Å, and hollows of different stacking aren't told apart. Wavenumbers are with the slab held still, so by the reduced mass the stretch of a bond to one of its atoms is too low, by up to about half where that atom is much the lighter.", "search": "The learned potential PET-MAD relaxed 112 starts, which were made by docking it at random sites. It then tried 64 changes to the lowest. Another learned potential relaxed 144 more starts. DFT relaxed 3 of the proposed structures.", "known_errors": ["Against 9 binding energies of H, O and small molecules on Ru, Rh and Ir, derived from measurements, the mean absolute error was 0.33 eV (29% of the mean size) in rev-vdW-DF2, 0.49 (43%) in r²SCAN+rVV10, 0.33 (29%) in optB88-vdW and 0.29 (25%) in RPBE. In rev-vdW-DF2, all of them were too strong. RPBE's error is mostly that of NH₃ and two alkanes, which it binds too weakly or not at all. In rev-vdW-DF2, 7 differences between them of over 0.2 eV (0.61 on average) were 25% off, and 100% had the right sign. So rev-vdW-DF2 missed our pass mark (0.2 eV and 25%, with differences under 50% off and 85% right in sign). Trends between faces are barely tested. No measured case had a halogen, a precursor or a large ligand, or was on Mo or a compound.", "A random 75 early fragments were searched again, about three times as hard and from another seed. In rev-vdW-DF2 that found a state over 0.1 eV lower (3% of a mean formation energy) in 6 of them, by at most 0.8 eV. The larger ones among them had had about 50 to 65 starts on PET-MAD, where later ones have 112."], "adsorption_energy_eV": {"reaction": "N(CH3)3(g) → N(CH3)3*", "rev-vdW-DF2": -0.82, "r²SCAN+rVV10": -1.06, "optB88-vdW": -0.92, "RPBE": 0.18, "range": "1.24 eV, 166% of their mean size (0.24 eV without RPBE)", "signs": "differ, but only by RPBE's"}, "formation_energy_eV": {"reaction": "3 CH4(g) + NH3(g) → N(CH3)3* + 3 H2(g)", "rev-vdW-DF2": 1.8, "r²SCAN+rVV10": 1.9, "optB88-vdW": 1.69, "RPBE": 3.34, "range": "1.65 eV, 76% of their mean size (0.21 eV without RPBE)", "signs": "agree"}, "desorption": {"about": "Whole, by detailed balance with an ideal gas, assuming that every collision sticks with no barrier, on 15 sites a nm². It may react sooner. The adsorbate's atoms vibrate harmonically on a rigid slab, with imaginary modes and those under 50 cm⁻¹ raised to that, which understates the entropy of what is loosely bound.", "°C": [200, 300, 400], "rev-vdW-DF2_zero_point_change_on_adsorbing_eV": 0.05, "free_energy_of_adsorption_at_10_Pa_eV": {"rev-vdW-DF2": [0.43, 0.68, 0.92], "r²SCAN+rVV10": [0.2, 0.44, 0.69], "optB88-vdW": [0.34, 0.58, 0.82]}, "log10_rate_constant_per_s": {"rev-vdW-DF2": [8.6, 9.9, 10.8], "r²SCAN+rVV10": [6.1, 7.9, 9.1], "optB88-vdW": [7.6, 9.1, 10.1], "range": [2.5, 2.0, 1.7]}, "unbound_at_this_structure_or_too_weakly_bound_for_a_rate_in": ["RPBE"]}, "in_rev-vdW-DF2": {"bonded": "N to 1 Cu", "bonds_to_the_slab_Å": {"N5–Cu(s)": [2.24]}, "own_bonds_Å": {"C1–N5": 1.48, "N5–C6": 1.48, "N5–C10": 1.48}, "bader_charge_e": 0.05, "bader_charges_e": {"C1": 0.3, "N5": -0.94, "C6": 0.3, "C10": 0.3}, "work_function_eV": {"clean": 5.02, "with_it": 3.91}, "d_band_centre_of_the_bonded_atoms_when_clean_eV": -2.44, "largest_move_of_a_slab_atom_Å": 0.23, "wavenumbers_cm-1": "48 62 64 133 185 187 283 324 327 416 418 455 806 989 989 1025 1079 1079 1183 1227 1227 1381 1382 1414 1414 1418 1419 1443 1444 1444 2871 2871 2879 2967 2967 2969 3004 3005 3005", "structure_Å": "C1 0.00 0.00 2.97; H2 -0.88 -0.55 2.61; H3 -0.06 1.04 2.61; H4 -0.01 0.00 4.08; N5 1.23 -0.64 2.47; C6 1.29 -2.02 2.98; H7 0.43 -2.59 2.61; H8 1.29 -2.02 4.09; H9 2.21 -2.51 2.62; C10 2.40 0.11 2.98; H11 2.40 0.12 4.09; H12 2.36 1.15 2.61; H13 3.32 -0.36 2.62; Cu(s) 1.24 -0.64 0.23"}, "run_times": ["a search for a fragment's poses with the learned potential PET-MAD (77 atoms): 363 s on 16 vCPUs (AMD EPYC).", "relaxations with a learned potential, and not DFT (77 atoms): 23 s on one shared H100.", "rev-vdW-DF2 relaxation of a slab, 4 runs (64 to 77 atoms): 33 to 253 s each on 16 vCPUs (AMD EPYC, Intel Xeon).", "rev-vdW-DF2 single point on a slab, with a search for lower electronic states, 3 runs (64 to 77 atoms): 61 to 895 s each on 16 vCPUs (AMD EPYC, Intel Xeon).", "r²SCAN+rVV10 single point on a slab, with a search for lower electronic states, 2 runs (64 to 77 atoms): 156 to 225 s each on 16 vCPUs (AMD EPYC).", "optB88-vdW single point on a slab, with a search for lower electronic states, 2 runs (64 to 77 atoms): 51 to 62 s each on 16 vCPUs (AMD EPYC).", "RPBE single point on a slab, with a search for lower electronic states, 2 runs (64 to 77 atoms): 42 to 54 s each on 16 vCPUs (AMD EPYC).", "rev-vdW-DF2 force constants of an adsorbate by finite differences in the DFT code, 3 runs (77 atoms): 423 to 810 s each on 16 vCPUs (AMD EPYC, Intel Xeon)."]}